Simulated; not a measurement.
{"material": "amorphous Ge₂Y₂O₇ on 4H-SiC", "family": "amorphous insulators on GaN and silicon carbide", "design": {"channel": "4H-SiC", "host": "Y", "guest": "Ge", "share": 0.5, "nitrogen": 0}, "what": "one periodic stack of amorphous Ge₂Y₂O₇ and 4H-SiC(0001), with two interfaces", "formula": "Y18C120Ge18H24O75Si120", "method": "Quenched from the melt with the learned potential PET-MAD, and partly relaxed in r²SCAN with the channel's inner planes held. The barriers use this stack's line-up, HSE06 edges for the channel, and dielectric-dependent PBE0 edges for the vibrating glass. The channel is two mirrored halves, whose backs are capped with hydrogen and face each other across a gap.", "check_against_measurements": {"summary": "Barriers for holes were compared with 18 photoemission values from three groups, mostly of simple oxides on GaN. A change of insulator within one group's values was 0.63 eV off, against 1.03 eV for predicting no change, but among the metal oxides alone it was hardly better than predicting no change. Barriers for electrons failed the same check (1.6 eV off, no better than no change), and oxynitrides, the interface's own dipole and the other properties are unchecked.", "properties": {"barrier for holes": {"bar": "missed, with an error in a change of 0.63 eV, where 0.5 was allowed and predicting no change gives 1.03", "least_change_taken_as_resolved": "0.65 eV"}}, "failed": {"barrier for electrons": "an error in a change of 1.63 eV, against a bar of 0.50 and 1.60 for predicting no change"}}, "known_limit": "Against 12 measured cases on GaN and SiC, ten of this method's conduction edges were within about 0.8 eV, as often high as low. MgO's was about 3 eV too low, and that of an oxide of Al and Ti 1.5 eV too high. So a change in the barrier for electrons between insulators was no better than predicting none.", "caveats": ["By our own rule, a cell is partly crystallised if its cations' strongest Bragg peak is over half a perfect crystal's. Glassy ones have 0.15 to 0.4 of it, and some lie between.", "The hybrid's gaps of these glasses can miss those of real films by about 2 eV either way. Silica's is 9.9 eV against a measured 8.9 (Afanas'ev and Stesmans, 2000), and MgO's barriers on GaN are 2.3 eV for holes and 0.1 for electrons, against a measured 1.2 and 2.8 (Supardan and colleagues, 2019)."], "quench_ps": 13.8, "partly_crystallised": false, "strongest_bragg_peak_of_the_cations": 0.3, "barriers_ev": {"electrons": -0.264, "holes": 3.16}, "r2scan_gap_at_one_k_point_ev": 1.429, "largest_force_left_ev_angstrom": 0.07, "structure_from_learned_potential": {"lattice_angstrom": [[9.228, 5.328, 0.0], [-9.228, 5.328, 0.0], [0.0, 0.0, 46.721]], "sites_fractional": [["Si", 0.0015, 0.5042, 0.5854], ["Si", 0.1664, 0.8377, 0.5872], ["Si", 0.0006, 0.0033, 0.5877], ["Si", 0.1716, 0.3332, 0.5865], ["Si", 0.3344, 0.6681, 0.5871], ["Si", 0.3362, 0.1728, 0.5858], ["Si", 0.4972, 0.5017, 0.5839], ["Si", 0.668, 0.8403, 0.5876], ["Si", 0.4967, 0.002, 0.5877], ["Si", 0.6665, 0.3372, 0.5848], ["Si", 0.8356, 0.6703, 0.5865], ["Si", 0.8323, 0.171, 0.5874], ["C", 0.1681, 0.6701, 0.5737], ["C", 0.3337, 0.0036, 0.5735], ["C", 0.1674, 0.167, 0.5726], ["C", 0.3318, 0.5023, 0.5721], ["C", 0.5, 0.8367, 0.5739], ["C", 0.5017, 0.3372, 0.5718], ["C", 0.6672, 0.6714, 0.5738], ["C", 0.8337, 0.0056, 0.5741], ["C", 0.6656, 0.1678, 0.5735], ["C", 0.8346, 0.503, 0.5723], ["C", 0.0001, 0.8365, 0.5732], ["C", 0.0015, 0.3348, 0.5744], ["Si", 0.1669, 0.6673, 0.5329], ["Si", 0.3332, 0.0004, 0.5329], ["Si", 0.1665, 0.1662, 0.5326], ["Si", 0.3327, 0.5004, 0.5322], ["Si", 0.5, 0.8339, 0.5332], ["Si", 0.5001, 0.3337, 0.5319], ["Si", 0.667, 0.6681, 0.5329], ["Si", 0.8333, 0.0012, 0.5332], ["Si", 0.6663, 0.1662, 0.5328], ["Si", 0.8337, 0.5008, 0.5323], ["Si", 0.0002, 0.8341, 0.533], ["Si", 0.0001, 0.333, 0.533], ["C", 0.1667, 0.5, 0.5193], ["C", 0.3333, 0.8333, 0.5193], ["C", 0.1667, 1.0, 0.5193], ["C", 0.3333, 0.3333, 0.5193], ["C", 0.5, 0.6667, 0.5193], ["C", 0.5, 0.1667, 0.5193], ["C", 0.6667, 0.5, 0.5193], ["C", 0.8333, 0.8333, 0.5193], ["C", 0.6667, 1.0, 0.5193], ["C", 0.8333, 0.3333, 0.5193], ["C", 0.0, 0.6667, 0.5193], ["C", 0.0, 0.1667, 0.5193], ["Si", 0.1667, 0.5, 0.4788], ["Si", 0.3333, 0.8333, 0.4788], ["Si", 0.1667, 1.0, 0.4788], ["Si", 0.3333, 0.3333, 0.4788], ["Si", 0.5, 0.6667, 0.4788], ["Si", 0.5, 0.1667, 0.4788], ["Si", 0.6667, 0.5, 0.4788], ["Si", 0.8333, 0.8333, 0.4788], ["Si", 0.6667, 1.0, 0.4788], ["Si", 0.8333, 0.3333, 0.4788], ["Si", 0.0, 0.6667, 0.4788], ["Si", 0.0, 0.1667, 0.4788], ["C", 0.1667, 0.6667, 0.4653], ["C", 0.3333, 0.0, 0.4653], ["C", 0.1667, 0.1667, 0.4653], ["C", 0.3333, 0.5, 0.4653], ["C", 0.5, 0.8333, 0.4653], ["C", 0.5, 0.3333, 0.4653], ["C", 0.6667, 0.6667, 0.4653], ["C", 0.8333, 0.0, 0.4653], ["C", 0.6667, 0.1667, 0.4653], ["C", 0.8333, 0.5, 0.4653], ["C", 0.0, 0.8333, 0.4653], ["C", 0.0, 0.3333, 0.4653], ["Si", 0.1667, 0.6667, 0.4249], ["Si", 0.3333, 0.0, 0.4249], ["Si", 0.1667, 0.1667, 0.4249], ["Si", 0.3333, 0.5, 0.4249], ["Si", 0.5, 0.8333, 0.4249], ["Si", 0.5, 0.3333, 0.4249], ["Si", 0.6667, 0.6667, 0.4249], ["Si", 0.8333, 0.0, 0.4249], ["Si", 0.6667, 0.1667, 0.4249], ["Si", 0.8333, 0.5, 0.4249], ["Si", 0.0, 0.8333, 0.4249], ["Si", 0.0, 0.3333, 0.4249], ["C", 1.0, 0.5, 0.4115], ["C", 0.1667, 0.8333, 0.4115], ["C", 0.0, 0.0, 0.4115], ["C", 0.1667, 0.3333, 0.4115], ["C", 0.3333, 0.6667, 0.4115], ["C", 0.3333, 0.1667, 0.4115], ["C", 0.5, 0.5, 0.4115], ["C", 0.6667, 0.8333, 0.4115], ["C", 0.5, 1.0, 0.4115], ["C", 0.6667, 0.3333, 0.4115], ["C", 0.8333, 0.6667, 0.4115], ["C", 0.8333, 0.1667, 0.4115], ["Si", 1.0, 0.5, 0.371], ["Si", 0.1667, 0.8333, 0.371], ["Si", 0.0, 0.0, 0.371], ["Si", 0.1667, 0.3333, 0.371], ["Si", 0.3333, 0.6667, 0.371], ["Si", 0.3333, 0.1667, 0.371], ["Si", 0.5, 0.5, 0.371], ["Si", 0.6667, 0.8333, 0.371], ["Si", 0.5, 1.0, 0.371], ["Si", 0.6667, 0.3333, 0.371], ["Si", 0.8333, 0.6667, 0.371], ["Si", 0.8333, 0.1667, 0.371], ["C", 0.1667, 0.6667, 0.3575], ["C", 0.3333, 0.0, 0.3575], ["C", 0.1667, 0.1667, 0.3575], ["C", 0.3333, 0.5, 0.3575], ["C", 0.5, 0.8333, 0.3575], ["C", 0.5, 0.3333, 0.3575], ["C", 0.6667, 0.6667, 0.3575], ["C", 0.8333, 0.0, 0.3575], ["C", 0.6667, 0.1667, 0.3575], ["C", 0.8333, 0.5, 0.3575], ["C", 0.0, 0.8333, 0.3575], ["C", 0.0, 0.3333, 0.3575], ["H", 0.1667, 0.6667, 0.3346], ["H", 0.3333, 0.0, 0.3346], ["H", 0.1667, 0.1667, 0.3346], ["H", 0.3333, 0.5, 0.3346], ["H", 0.5, 0.8333, 0.3346], ["H", 0.5, 0.3333, 0.3346], ["H", 0.6667, 0.6667, 0.3346], ["H", 0.8333, 0.0, 0.3346], ["H", 0.6667, 0.1667, 0.3346], ["H", 0.8333, 0.5, 0.3346], ["H", 0.0, 0.8333, 0.3346], ["H", 0.0, 0.3333, 0.3346], ["Si", 0.0041, 0.5042, 0.9983], ["Si", 0.1639, 0.8359, 0.9998], ["Si", 0.9993, 0.0012, 0.999], ["Si", 0.1705, 0.3337, 0.9998], ["Si", 0.3336, 0.6683, 0.9977], ["Si", 0.334, 0.1654, 0.0002], ["Si", 0.5029, 0.5022, 0.9998], ["Si", 0.6656, 0.8363, 0.9983], ["Si", 0.4959, 0.9983, 0.9992], ["Si", 0.6701, 0.333, 0.0009], ["Si", 0.8307, 0.6645, 0.9996], ["Si", 0.8375, 0.1726, 0.9999], ["C", 0.1687, 0.6693, 0.0126], ["C", 0.3327, 0.0003, 0.0139], ["C", 0.167, 0.1657, 0.0132], ["C", 0.3364, 0.5026, 0.0123], ["C", 0.4989, 0.8331, 0.0127], ["C", 0.5019, 0.3349, 0.0131], ["C", 0.6665, 0.6694, 0.013], ["C", 0.8332, 0.0021, 0.0125], ["C", 0.6663, 0.1653, 0.013], ["C", 0.8358, 0.5008, 0.0134], ["C", 0.9959, 0.8333, 0.0129], ["C", 0.004, 0.3371, 0.0132], ["Si", 0.1673, 0.667, 0.0532], ["Si", 0.3333, 0.9998, 0.0538], ["Si", 0.1663, 0.1661, 0.0536], ["Si", 0.3341, 0.501, 0.0533], ["Si", 0.4994, 0.8329, 0.0532], ["Si", 0.5003, 0.3338, 0.0538], ["Si", 0.6665, 0.6675, 0.0535], ["Si", 0.8332, 0.0001, 0.0533], ["Si", 0.6665, 0.1662, 0.0536], ["Si", 0.8344, 0.5004, 0.0537], ["Si", 0.999, 0.8332, 0.0535], ["Si", 0.0007, 0.3342, 0.0535], ["C", 0.1667, 0.5, 0.0672], ["C", 0.3333, 0.8333, 0.0672], ["C", 0.1667, 1.0, 0.0672], ["C", 0.3333, 0.3333, 0.0672], ["C", 0.5, 0.6667, 0.0672], ["C", 0.5, 0.1667, 0.0672], ["C", 0.6667, 0.5, 0.0672], ["C", 0.8333, 0.8333, 0.0672], ["C", 0.6667, 1.0, 0.0672], ["C", 0.8333, 0.3333, 0.0672], ["C", 0.0, 0.6667, 0.0672], ["C", 0.0, 0.1667, 0.0672], ["Si", 0.1667, 0.5, 0.1078], ["Si", 0.3333, 0.8333, 0.1078], ["Si", 0.1667, 1.0, 0.1078], ["Si", 0.3333, 0.3333, 0.1078], ["Si", 0.5, 0.6667, 0.1078], ["Si", 0.5, 0.1667, 0.1078], ["Si", 0.6667, 0.5, 0.1078], ["Si", 0.8333, 0.8333, 0.1078], ["Si", 0.6667, 1.0, 0.1078], ["Si", 0.8333, 0.3333, 0.1078], ["Si", 0.0, 0.6667, 0.1078], ["Si", 0.0, 0.1667, 0.1078], ["C", 0.1667, 0.6667, 0.1213], ["C", 0.3333, 0.0, 0.1213], ["C", 0.1667, 0.1667, 0.1213], ["C", 0.3333, 0.5, 0.1213], ["C", 0.5, 0.8333, 0.1213], ["C", 0.5, 0.3333, 0.1213], ["C", 0.6667, 0.6667, 0.1213], ["C", 0.8333, 0.0, 0.1213], ["C", 0.6667, 0.1667, 0.1213], ["C", 0.8333, 0.5, 0.1213], ["C", 0.0, 0.8333, 0.1213], ["C", 0.0, 0.3333, 0.1213], ["Si", 0.1667, 0.6667, 0.1617], ["Si", 0.3333, 0.0, 0.1617], ["Si", 0.1667, 0.1667, 0.1617], ["Si", 0.3333, 0.5, 0.1617], ["Si", 0.5, 0.8333, 0.1617], ["Si", 0.5, 0.3333, 0.1617], ["Si", 0.6667, 0.6667, 0.1617], ["Si", 0.8333, 0.0, 0.1617], ["Si", 0.6667, 0.1667, 0.1617], ["Si", 0.8333, 0.5, 0.1617], ["Si", 0.0, 0.8333, 0.1617], ["Si", 0.0, 0.3333, 0.1617], ["C", 1.0, 0.5, 0.175], ["C", 0.1667, 0.8333, 0.175], ["C", 0.0, 0.0, 0.175], ["C", 0.1667, 0.3333, 0.175], ["C", 0.3333, 0.6667, 0.175], ["C", 0.3333, 0.1667, 0.175], ["C", 0.5, 0.5, 0.175], ["C", 0.6667, 0.8333, 0.175], ["C", 0.5, 1.0, 0.175], ["C", 0.6667, 0.3333, 0.175], ["C", 0.8333, 0.6667, 0.175], ["C", 0.8333, 0.1667, 0.175], ["Si", 1.0, 0.5, 0.2156], ["Si", 0.1667, 0.8333, 0.2156], ["Si", 0.0, 0.0, 0.2156], ["Si", 0.1667, 0.3333, 0.2156], ["Si", 0.3333, 0.6667, 0.2156], ["Si", 0.3333, 0.1667, 0.2156], ["Si", 0.5, 0.5, 0.2156], ["Si", 0.6667, 0.8333, 0.2156], ["Si", 0.5, 1.0, 0.2156], ["Si", 0.6667, 0.3333, 0.2156], ["Si", 0.8333, 0.6667, 0.2156], ["Si", 0.8333, 0.1667, 0.2156], ["C", 0.1667, 0.6667, 0.2291], ["C", 0.3333, 0.0, 0.2291], ["C", 0.1667, 0.1667, 0.2291], ["C", 0.3333, 0.5, 0.2291], ["C", 0.5, 0.8333, 0.2291], ["C", 0.5, 0.3333, 0.2291], ["C", 0.6667, 0.6667, 0.2291], ["C", 0.8333, 0.0, 0.2291], ["C", 0.6667, 0.1667, 0.2291], ["C", 0.8333, 0.5, 0.2291], ["C", 0.0, 0.8333, 0.2291], ["C", 0.0, 0.3333, 0.2291], ["H", 0.1667, 0.6667, 0.252], ["H", 0.3333, 0.0, 0.252], ["H", 0.1667, 0.1667, 0.252], ["H", 0.3333, 0.5, 0.252], ["H", 0.5, 0.8333, 0.252], ["H", 0.5, 0.3333, 0.252], ["H", 0.6667, 0.6667, 0.252], ["H", 0.8333, 0.0, 0.252], ["H", 0.6667, 0.1667, 0.252], ["H", 0.8333, 0.5, 0.252], ["H", 0.0, 0.8333, 0.252], ["H", 0.0, 0.3333, 0.252], ["Y", 0.4733, 0.9855, 0.8762], ["Ge", 0.8646, 0.9169, 0.7788], ["O", 0.6734, 0.3399, 0.6202], ["O", 0.9533, 0.2173, 0.8275], ["O", 0.5188, 0.5053, 0.9632], ["O", 0.3845, 0.564, 0.7246], ["O", 0.4778, 0.8475, 0.9104], ["O", 0.3412, 0.6657, 0.6217], ["O", 0.9936, 0.0034, 0.9639], ["O", 0.6974, 0.7719, 0.9015], ["O", 0.6712, 0.0635, 0.8453], ["Ge", 0.7792, 0.105, 0.8154], ["O", 0.8628, 0.4568, 0.7754], ["Y", 0.5836, 0.7809, 0.7189], ["O", 0.7523, 0.545, 0.9144], ["O", 0.5747, 0.4439, 0.7757], ["Ge", 1.0, 0.6051, 0.8696], ["O", 0.5291, 0.7152, 0.7682], ["O", 0.3197, 0.3501, 0.759], ["O", 0.4502, 0.2621, 0.7242], ["O", 0.1783, 0.3335, 0.9651], ["O", 0.2885, 0.3387, 0.8448], ["Y", 0.6734, 0.4524, 0.7012], ["O", 0.6979, 0.1573, 0.7875], ["O", 0.1893, 0.3275, 0.6209], ["O", 0.2208, 0.7151, 0.671], ["O", 0.2496, 0.2008, 0.6674], ["Ge", 0.8968, 0.0994, 0.7238], ["O", 0.5061, 0.4288, 0.6699], ["O", 0.8726, 0.6701, 0.8665], ["Ge", 0.3244, 0.6446, 0.6594], ["O", 0.4895, 0.9932, 0.9643], ["O", 0.2862, 0.4677, 0.6668], ["O", 0.294, 0.6044, 0.8536], ["O", 0.1296, 0.6831, 0.8953], ["O", 0.995, 0.0078, 0.6219], ["O", 0.1906, 0.4993, 0.7976], ["O", 0.4033, 0.5015, 0.898], ["Y", 0.668, 0.0258, 0.9372], ["Y", 0.6542, 0.6532, 0.6483], ["Ge", 0.8293, 0.7278, 0.8999], ["O", 0.8348, 0.6668, 0.6213], ["O", 0.8746, 0.4157, 0.8712], ["Y", 0.632, 0.9898, 0.6552], ["O", 0.168, 0.8413, 0.6218], ["Ge", 0.4906, 0.5435, 0.7548], ["O", 0.5338, 0.9536, 0.7342], ["O", 0.6725, 0.851, 0.6229], ["O", 0.7946, 0.0266, 0.6909], ["O", 0.995, 0.8745, 0.9104], ["Ge", 0.7989, 0.2917, 0.7604], ["Y", 0.7901, 0.5566, 0.8061], ["O", 0.8442, 0.1862, 0.9647], ["Y", 0.0179, 0.0451, 0.6668], ["Ge", 0.3512, 0.1659, 0.9291], ["O", 0.3407, 0.8098, 0.8131], ["Ge", 0.8274, 0.3553, 0.6372], ["O", 0.3543, 0.1943, 0.6206], ["O", 0.0247, 0.0757, 0.7816], ["O", 0.4971, 0.0766, 0.6863], ["O", 0.1567, 0.8439, 0.9657], ["Y", 0.6498, 0.3565, 0.8832], ["O", 0.8022, 0.6601, 0.679], ["O", 0.9221, 0.244, 0.7461], ["Ge", 0.663, 0.4773, 0.9487], ["O", 0.0989, 0.3651, 0.8885], ["Y", 0.503, 0.9007, 0.7811], ["O", 0.6922, 0.2675, 0.7295], ["Y", 0.1616, 0.2856, 0.8004], ["O", 0.3466, 0.2155, 0.8028], ["O", 0.8105, 0.9295, 0.7422], ["O", 0.3367, 0.1637, 0.9657], ["O", 0.1938, 0.1654, 0.9163], ["O", 0.9075, 0.1023, 0.9144], ["Ge", 0.511, 0.1078, 0.7246], ["O", 0.6065, 0.4331, 0.8379], ["O", 0.4849, 0.4934, 0.6191], ["O", 0.4918, 0.0046, 0.6232], ["O", 0.9882, 0.4992, 0.6213], ["O", 0.7305, 0.937, 0.7991], ["Y", 0.8774, 0.2086, 0.8749], ["O", 0.674, 0.3361, 0.9653], ["Ge", 0.4257, 0.2903, 0.8365], ["Y", 0.2652, 0.802, 0.9342], ["O", 0.068, 0.1635, 0.7103], ["O", 0.846, 0.7536, 0.7871], ["O", 0.5142, 0.7586, 0.6716], ["O", 0.6592, 0.8406, 0.963], ["O", 0.6345, 0.5982, 0.7286], ["Y", 0.0037, 0.6889, 0.6569], ["O", 0.3367, 0.669, 0.962], ["O", 0.013, 0.5057, 0.9634], ["O", 0.351, 0.0193, 0.9119], ["O", 0.4446, 0.1742, 0.8599], ["O", 0.5148, 0.3261, 0.9212], ["Y", 0.5045, 0.6683, 0.9302], ["O", 0.0481, 0.6229, 0.8321], ["O", 0.6702, 0.1604, 0.8975], ["O", 0.1003, 0.9075, 0.6734], ["O", 0.8212, 0.1874, 0.625], ["Ge", 0.3443, 0.3514, 0.643], ["Y", 0.3125, 0.0188, 0.6539], ["Ge", 0.2717, 0.453, 0.8734], ["O", 0.8082, 0.6423, 0.9647], ["Ge", 0.019, 0.0326, 0.9275], ["O", 0.4362, 0.095, 0.7617], ["Y", 0.0371, 0.352, 0.939], ["Ge", 0.4304, 0.2615, 0.7663], ["O", 0.838, 0.4162, 0.6713], ["Y", 0.2968, 0.3454, 0.7072], ["Ge", 0.2173, 0.6305, 0.8222]]}, "structure_after_r2scan": {"lattice_angstrom": [[9.228, 5.328, 0.0], [-9.228, 5.328, 0.0], [0.0, 0.0, 46.721]], "sites_fractional": [["Si", 0.0008, 0.5014, 0.5857], ["Si", 0.1658, 0.8346, 0.5875], ["Si", 0.0009, 0.0009, 0.5878], ["Si", 0.1703, 0.3307, 0.5868], ["Si", 0.3336, 0.6651, 0.5873], ["Si", 0.3355, 0.1702, 0.5857], ["Si", 0.4959, 0.4985, 0.5843], ["Si", 0.6676, 0.8369, 0.588], ["Si", 0.4965, 0.9996, 0.5879], ["Si", 0.666, 0.3349, 0.5851], ["Si", 0.8353, 0.6675, 0.5867], ["Si", 0.8315, 0.1678, 0.5873], ["C", 0.1676, 0.6675, 0.574], ["C", 0.3331, 0.0011, 0.5738], ["C", 0.1669, 0.1651, 0.5727], ["C", 0.3312, 0.5001, 0.5723], ["C", 0.4997, 0.8342, 0.5743], ["C", 0.5012, 0.335, 0.572], ["C", 0.6665, 0.6684, 0.5742], ["C", 0.8334, 0.0026, 0.5744], ["C", 0.665, 0.1657, 0.5737], ["C", 0.8342, 0.5008, 0.5725], ["C", 0.9999, 0.8342, 0.5734], ["C", 0.0008, 0.3326, 0.5746], ["Si", 0.1668, 0.6668, 0.533], ["Si", 0.333, 0.9999, 0.533], ["Si", 0.1665, 0.1658, 0.5327], ["Si", 0.3326, 0.5, 0.5324], ["Si", 0.5, 0.8335, 0.5333], ["Si", 0.5002, 0.3334, 0.532], ["Si", 0.6668, 0.6674, 0.533], ["Si", 0.8332, 0.0007, 0.5332], ["Si", 0.6661, 0.1657, 0.5328], ["Si", 0.8336, 0.5005, 0.5324], ["Si", 0.0002, 0.8337, 0.533], ["Si", 0.0, 0.3326, 0.533], ["C", 0.1667, 0.5, 0.5193], ["C", 0.3333, 0.8333, 0.5193], ["C", 0.1667, 1.0, 0.5193], ["C", 0.3333, 0.3333, 0.5193], ["C", 0.5, 0.6667, 0.5193], ["C", 0.5, 0.1667, 0.5193], ["C", 0.6667, 0.5, 0.5193], ["C", 0.8333, 0.8333, 0.5193], ["C", 0.6667, 1.0, 0.5193], ["C", 0.8333, 0.3333, 0.5193], ["C", 0.0, 0.6667, 0.5193], ["C", 0.0, 0.1667, 0.5193], ["Si", 0.1667, 0.5, 0.4788], ["Si", 0.3333, 0.8333, 0.4788], ["Si", 0.1667, 1.0, 0.4788], ["Si", 0.3333, 0.3333, 0.4788], ["Si", 0.5, 0.6667, 0.4788], ["Si", 0.5, 0.1667, 0.4788], ["Si", 0.6667, 0.5, 0.4788], ["Si", 0.8333, 0.8333, 0.4788], ["Si", 0.6667, 1.0, 0.4788], ["Si", 0.8333, 0.3333, 0.4788], ["Si", 0.0, 0.6667, 0.4788], ["Si", 0.0, 0.1667, 0.4788], ["C", 0.1667, 0.6667, 0.4653], ["C", 0.3333, 0.0, 0.4653], ["C", 0.1667, 0.1667, 0.4653], ["C", 0.3333, 0.5, 0.4653], ["C", 0.5, 0.8333, 0.4653], ["C", 0.5, 0.3333, 0.4653], ["C", 0.6667, 0.6667, 0.4653], ["C", 0.8333, 0.0, 0.4653], ["C", 0.6667, 0.1667, 0.4653], ["C", 0.8333, 0.5, 0.4653], ["C", 0.0, 0.8333, 0.4653], ["C", 0.0, 0.3333, 0.4653], ["Si", 0.1667, 0.6667, 0.4249], ["Si", 0.3333, 0.0, 0.4249], ["Si", 0.1667, 0.1667, 0.4249], ["Si", 0.3333, 0.5, 0.4249], ["Si", 0.5, 0.8333, 0.4249], ["Si", 0.5, 0.3333, 0.4249], ["Si", 0.6667, 0.6667, 0.4249], ["Si", 0.8333, 0.0, 0.4249], ["Si", 0.6667, 0.1667, 0.4249], ["Si", 0.8333, 0.5, 0.4249], ["Si", 0.0, 0.8333, 0.4249], ["Si", 0.0, 0.3333, 0.4249], ["C", 1.0, 0.5, 0.4115], ["C", 0.1667, 0.8333, 0.4115], ["C", 0.0, 0.0, 0.4115], ["C", 0.1667, 0.3333, 0.4115], ["C", 0.3333, 0.6667, 0.4115], ["C", 0.3333, 0.1667, 0.4115], ["C", 0.5, 0.5, 0.4115], ["C", 0.6667, 0.8333, 0.4115], ["C", 0.5, 1.0, 0.4115], ["C", 0.6667, 0.3333, 0.4115], ["C", 0.8333, 0.6667, 0.4115], ["C", 0.8333, 0.1667, 0.4115], ["Si", 1.0, 0.5, 0.371], ["Si", 0.1667, 0.8333, 0.371], ["Si", 0.0, 0.0, 0.371], ["Si", 0.1667, 0.3333, 0.371], ["Si", 0.3333, 0.6667, 0.371], ["Si", 0.3333, 0.1667, 0.371], ["Si", 0.5, 0.5, 0.371], ["Si", 0.6667, 0.8333, 0.371], ["Si", 0.5, 1.0, 0.371], ["Si", 0.6667, 0.3333, 0.371], ["Si", 0.8333, 0.6667, 0.371], ["Si", 0.8333, 0.1667, 0.371], ["C", 0.1667, 0.6667, 0.3575], ["C", 0.3333, 0.0, 0.3575], ["C", 0.1667, 0.1667, 0.3575], ["C", 0.3333, 0.5, 0.3575], ["C", 0.5, 0.8333, 0.3575], ["C", 0.5, 0.3333, 0.3575], ["C", 0.6667, 0.6667, 0.3575], ["C", 0.8333, 0.0, 0.3575], ["C", 0.6667, 0.1667, 0.3575], ["C", 0.8333, 0.5, 0.3575], ["C", 0.0, 0.8333, 0.3575], ["C", 0.0, 0.3333, 0.3575], ["H", 0.1667, 0.6667, 0.3346], ["H", 0.3333, 0.0, 0.3346], ["H", 0.1667, 0.1667, 0.3346], ["H", 0.3333, 0.5, 0.3346], ["H", 0.5, 0.8333, 0.3346], ["H", 0.5, 0.3333, 0.3346], ["H", 0.6667, 0.6667, 0.3346], ["H", 0.8333, 0.0, 0.3346], ["H", 0.6667, 0.1667, 0.3346], ["H", 0.8333, 0.5, 0.3346], ["H", 0.0, 0.8333, 0.3346], ["H", 0.0, 0.3333, 0.3346], ["Si", 0.0034, 0.5025, 0.9986], ["Si", 0.1641, 0.8349, 0.0003], ["Si", 0.9987, 0.9994, 0.9994], ["Si", 0.169, 0.332, 0.0001], ["Si", 0.3331, 0.6667, 0.9983], ["Si", 0.3333, 0.1642, 0.0007], ["Si", 0.5021, 0.5002, 0.0003], ["Si", 0.6646, 0.8337, 0.9988], ["Si", 0.4957, 0.9972, 0.9999], ["Si", 0.6691, 0.3315, 0.0014], ["Si", 0.8302, 0.663, 0.9999], ["Si", 0.8362, 0.1706, 0.0003], ["C", 0.1681, 0.6681, 0.0128], ["C", 0.3324, 0.9995, 0.0141], ["C", 0.1663, 0.1646, 0.0133], ["C", 0.3354, 0.5008, 0.0124], ["C", 0.4985, 0.8317, 0.013], ["C", 0.5011, 0.3334, 0.0133], ["C", 0.666, 0.6678, 0.0132], ["C", 0.8326, 0.0005, 0.0126], ["C", 0.6659, 0.1644, 0.0133], ["C", 0.8356, 0.4996, 0.0135], ["C", 0.9957, 0.8319, 0.013], ["C", 0.0029, 0.3355, 0.0133], ["Si", 0.1671, 0.6668, 0.0533], ["Si", 0.3332, 0.9996, 0.054], ["Si", 0.1661, 0.1658, 0.0537], ["Si", 0.3339, 0.5006, 0.0534], ["Si", 0.4993, 0.8326, 0.0534], ["Si", 0.5001, 0.3334, 0.0539], ["Si", 0.6664, 0.6673, 0.0537], ["Si", 0.833, 0.9998, 0.0534], ["Si", 0.6664, 0.166, 0.0538], ["Si", 0.8344, 0.5001, 0.0538], ["Si", 0.9987, 0.8329, 0.0536], ["Si", 0.0005, 0.3339, 0.0536], ["C", 0.1667, 0.5, 0.0672], ["C", 0.3333, 0.8333, 0.0672], ["C", 0.1667, 1.0, 0.0672], ["C", 0.3333, 0.3333, 0.0672], ["C", 0.5, 0.6667, 0.0672], ["C", 0.5, 0.1667, 0.0672], ["C", 0.6667, 0.5, 0.0672], ["C", 0.8333, 0.8333, 0.0672], ["C", 0.6667, 1.0, 0.0672], ["C", 0.8333, 0.3333, 0.0672], ["C", 0.0, 0.6667, 0.0672], ["C", 0.0, 0.1667, 0.0672], ["Si", 0.1667, 0.5, 0.1078], ["Si", 0.3333, 0.8333, 0.1078], ["Si", 0.1667, 1.0, 0.1078], ["Si", 0.3333, 0.3333, 0.1078], ["Si", 0.5, 0.6667, 0.1078], ["Si", 0.5, 0.1667, 0.1078], ["Si", 0.6667, 0.5, 0.1078], ["Si", 0.8333, 0.8333, 0.1078], ["Si", 0.6667, 1.0, 0.1078], ["Si", 0.8333, 0.3333, 0.1078], ["Si", 0.0, 0.6667, 0.1078], ["Si", 0.0, 0.1667, 0.1078], ["C", 0.1667, 0.6667, 0.1213], ["C", 0.3333, 0.0, 0.1213], ["C", 0.1667, 0.1667, 0.1213], ["C", 0.3333, 0.5, 0.1213], ["C", 0.5, 0.8333, 0.1213], ["C", 0.5, 0.3333, 0.1213], ["C", 0.6667, 0.6667, 0.1213], ["C", 0.8333, 0.0, 0.1213], ["C", 0.6667, 0.1667, 0.1213], ["C", 0.8333, 0.5, 0.1213], ["C", 0.0, 0.8333, 0.1213], ["C", 0.0, 0.3333, 0.1213], ["Si", 0.1667, 0.6667, 0.1617], ["Si", 0.3333, 0.0, 0.1617], ["Si", 0.1667, 0.1667, 0.1617], ["Si", 0.3333, 0.5, 0.1617], ["Si", 0.5, 0.8333, 0.1617], ["Si", 0.5, 0.3333, 0.1617], ["Si", 0.6667, 0.6667, 0.1617], ["Si", 0.8333, 0.0, 0.1617], ["Si", 0.6667, 0.1667, 0.1617], ["Si", 0.8333, 0.5, 0.1617], ["Si", 0.0, 0.8333, 0.1617], ["Si", 0.0, 0.3333, 0.1617], ["C", 1.0, 0.5, 0.175], ["C", 0.1667, 0.8333, 0.175], ["C", 0.0, 0.0, 0.175], ["C", 0.1667, 0.3333, 0.175], ["C", 0.3333, 0.6667, 0.175], ["C", 0.3333, 0.1667, 0.175], ["C", 0.5, 0.5, 0.175], ["C", 0.6667, 0.8333, 0.175], ["C", 0.5, 1.0, 0.175], ["C", 0.6667, 0.3333, 0.175], ["C", 0.8333, 0.6667, 0.175], ["C", 0.8333, 0.1667, 0.175], ["Si", 1.0, 0.5, 0.2156], ["Si", 0.1667, 0.8333, 0.2156], ["Si", 0.0, 0.0, 0.2156], ["Si", 0.1667, 0.3333, 0.2156], ["Si", 0.3333, 0.6667, 0.2156], ["Si", 0.3333, 0.1667, 0.2156], ["Si", 0.5, 0.5, 0.2156], ["Si", 0.6667, 0.8333, 0.2156], ["Si", 0.5, 1.0, 0.2156], ["Si", 0.6667, 0.3333, 0.2156], ["Si", 0.8333, 0.6667, 0.2156], ["Si", 0.8333, 0.1667, 0.2156], ["C", 0.1667, 0.6667, 0.2291], ["C", 0.3333, 0.0, 0.2291], ["C", 0.1667, 0.1667, 0.2291], ["C", 0.3333, 0.5, 0.2291], ["C", 0.5, 0.8333, 0.2291], ["C", 0.5, 0.3333, 0.2291], ["C", 0.6667, 0.6667, 0.2291], ["C", 0.8333, 0.0, 0.2291], ["C", 0.6667, 0.1667, 0.2291], ["C", 0.8333, 0.5, 0.2291], ["C", 0.0, 0.8333, 0.2291], ["C", 0.0, 0.3333, 0.2291], ["H", 0.1667, 0.6667, 0.252], ["H", 0.3333, 0.0, 0.252], ["H", 0.1667, 0.1667, 0.252], ["H", 0.3333, 0.5, 0.252], ["H", 0.5, 0.8333, 0.252], ["H", 0.5, 0.3333, 0.252], ["H", 0.6667, 0.6667, 0.252], ["H", 0.8333, 0.0, 0.252], ["H", 0.6667, 0.1667, 0.252], ["H", 0.8333, 0.5, 0.252], ["H", 0.0, 0.8333, 0.252], ["H", 0.0, 0.3333, 0.252], ["Y", 0.4689, 0.9754, 0.8776], ["Ge", 0.8589, 0.8961, 0.7791], ["O", 0.6734, 0.3376, 0.6206], ["O", 0.9471, 0.1944, 0.8281], ["O", 0.5178, 0.5021, 0.9635], ["O", 0.3832, 0.5476, 0.7251], ["O", 0.4739, 0.8397, 0.9113], ["O", 0.3405, 0.6608, 0.6221], ["O", 0.9906, 0.9988, 0.9642], ["O", 0.6931, 0.7599, 0.9018], ["O", 0.6645, 0.0466, 0.8458], ["Ge", 0.7724, 0.0831, 0.8161], ["O", 0.8556, 0.4314, 0.777], ["Y", 0.5803, 0.7638, 0.7185], ["O", 0.752, 0.5366, 0.9149], ["O", 0.5703, 0.4246, 0.776], ["Ge", 0.9971, 0.5927, 0.8696], ["O", 0.5256, 0.6939, 0.7692], ["O", 0.3164, 0.3318, 0.7592], ["O", 0.4458, 0.2435, 0.7242], ["O", 0.1736, 0.3308, 0.9653], ["O", 0.2857, 0.3258, 0.8446], ["Y", 0.6704, 0.4364, 0.7002], ["O", 0.6909, 0.1339, 0.7879], ["O", 0.1867, 0.3238, 0.6212], ["O", 0.2117, 0.6948, 0.6721], ["O", 0.2445, 0.1904, 0.6673], ["Ge", 0.8933, 0.0811, 0.7243], ["O", 0.5036, 0.4156, 0.6698], ["O", 0.8713, 0.66, 0.8667], ["Ge", 0.3201, 0.6326, 0.6594], ["O", 0.4907, 0.9915, 0.9651], ["O", 0.2858, 0.4575, 0.6674], ["O", 0.2822, 0.5879, 0.852], ["O", 0.1294, 0.6733, 0.8948], ["O", 0.9979, 0.0031, 0.6222], ["O", 0.17, 0.4697, 0.7971], ["O", 0.399, 0.4978, 0.8974], ["Y", 0.6644, 0.0187, 0.9383], ["Y", 0.6535, 0.6433, 0.6481], ["Ge", 0.826, 0.7176, 0.8997], ["O", 0.835, 0.6625, 0.6217], ["O", 0.872, 0.4044, 0.8728], ["Y", 0.6282, 0.979, 0.655], ["O", 0.1676, 0.8358, 0.6222], ["Ge", 0.4892, 0.5255, 0.7548], ["O", 0.5256, 0.9333, 0.7342], ["O", 0.6722, 0.8443, 0.6236], ["O", 0.7887, 0.0078, 0.6917], ["O", 0.9906, 0.8634, 0.9112], ["Ge", 0.7917, 0.2688, 0.7609], ["Y", 0.7865, 0.5376, 0.8066], ["O", 0.8409, 0.1822, 0.965], ["Y", 0.0134, 0.031, 0.6668], ["Ge", 0.3486, 0.1592, 0.9297], ["O", 0.3231, 0.7828, 0.8096], ["Ge", 0.8263, 0.3479, 0.637], ["O", 0.3528, 0.19, 0.6209], ["O", 0.021, 0.052, 0.7825], ["O", 0.4922, 0.0606, 0.6863], ["O", 0.1583, 0.8428, 0.9661], ["Y", 0.6462, 0.3452, 0.884], ["O", 0.7996, 0.6485, 0.6793], ["O", 0.9166, 0.2207, 0.7477], ["Ge", 0.6623, 0.4747, 0.9492], ["O", 0.0956, 0.3523, 0.8883], ["Y", 0.4969, 0.8775, 0.781], ["O", 0.688, 0.247, 0.7298], ["Y", 0.1546, 0.2635, 0.8003], ["O", 0.3442, 0.1987, 0.8032], ["O", 0.804, 0.9115, 0.7428], ["O", 0.335, 0.1619, 0.9662], ["O", 0.1903, 0.1546, 0.9166], ["O", 0.9033, 0.0918, 0.9149], ["Ge", 0.5059, 0.0901, 0.7245], ["O", 0.604, 0.4183, 0.8381], ["O", 0.4818, 0.4874, 0.6196], ["O", 0.4915, 0.0006, 0.6235], ["O", 0.987, 0.494, 0.6218], ["O", 0.7263, 0.9152, 0.8002], ["Y", 0.8738, 0.1957, 0.8752], ["O", 0.6726, 0.3337, 0.9657], ["Ge", 0.4225, 0.2765, 0.8367], ["Y", 0.2578, 0.7908, 0.9349], ["O", 0.0651, 0.1471, 0.7108], ["O", 0.841, 0.7334, 0.7872], ["O", 0.5092, 0.7472, 0.672], ["O", 0.6562, 0.8351, 0.9634], ["O", 0.6322, 0.5796, 0.7288], ["Y", 0.0042, 0.6823, 0.6566], ["O", 0.3351, 0.6654, 0.9626], ["O", 0.0136, 0.5029, 0.9636], ["O", 0.3503, 0.0121, 0.9133], ["O", 0.4399, 0.1622, 0.8607], ["O", 0.5115, 0.3197, 0.9214], ["Y", 0.4998, 0.6606, 0.9307], ["O", 0.0364, 0.6028, 0.8318], ["O", 0.6682, 0.1517, 0.8978], ["O", 0.1013, 0.8986, 0.674], ["O", 0.8189, 0.1807, 0.6251], ["Ge", 0.3401, 0.3421, 0.6427], ["Y", 0.3115, 0.0138, 0.6534], ["Ge", 0.2671, 0.4419, 0.8726], ["O", 0.8066, 0.6387, 0.9651], ["Ge", 0.0154, 0.0232, 0.9278], ["O", 0.4323, 0.0783, 0.7617], ["Y", 0.0313, 0.3453, 0.9391], ["Ge", 0.4256, 0.2432, 0.7664], ["O", 0.8331, 0.3978, 0.6718], ["Y", 0.2943, 0.3305, 0.7072], ["Ge", 0.202, 0.6067, 0.8204]]}, "definitions": "The barrier for holes is the channel's valence edge less the insulator's, and that for electrons is the insulator's conduction edge less the channel's. By our own rule, the glass's valence edge passes over one filled level for every 20 anions, which in oxides usually puts it 0.2 to 0.7 eV under the highest, and with nitrogen can put it further. Its conduction edge passes over up to as many empty levels that are spread over fewer than ten atoms.", "run_times": ["r²SCAN and HSE06 on the channel's crystal (8 atoms): 8 s on 16 vCPUs (Intel Xeon).", "melt, quench and vibrations of the glass with PET-MAD, 6 runs (110 atoms): 1,279 to 2,156 s each on 4 vCPUs (AMD EPYC, Intel Xeon).", "r²SCAN relaxation of the glass in the DFT code, 6 runs (110 atoms): 194 to 451 s each on 16 vCPUs (AMD EPYC, Intel Xeon).", "levels of the glass in the DFT code, once with HSE06 and twice with dielectric-dependent PBE0, 6 runs (110 atoms): 304 to 824 s each on 16 vCPUs (AMD EPYC, Intel Xeon).", "melt and quench of the insulator on the channel with PET-MAD, 10 runs (279 atoms): 930 to 4,121 s each on 16 vCPUs (AMD EPYC).", "r²SCAN relaxation of the stack in the DFT code, 10 runs (375 atoms): 166 to 498 s each on 16 vCPUs (AMD EPYC, Intel Xeon)."]}